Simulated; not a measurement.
{"formula": "CaO", "space_group": "Pm-3m", "property": "point defect", "of": {"defect": "Ca vacancy"}, "method": {"name": "r²SCAN supercell at one k-point, searched from several starting structures in PBEsol, corrected for its size, and set against HSE06's band edges", "program": "VASP 6.6.1, with our DFT code for the band edges and the permittivity, and pydefect 0.10.1 for the correction"}, "notes": ["Charges from +2 to −2 were calculated, in a supercell of 64 atoms whose images lie 10.1 Å apart. There, at one mean-value k-point, away from Γ, VASP relaxed seven defect structures with PBEsol, and then, with r²SCAN, the best at each charge that the defect held. A relaxation stops, often at its first step in the second functional, once it is predicted to gain under 4 meV more in the first or 8 meV in the second, and that gain is counted. One that runs out of steps may have up to 50 meV left. The size correction (after Kumagai and Oba) uses a static permittivity of 52.", "The remaining notes are on the crystal's structure and ground state.", "The gap in r²SCAN is typically 20 to 30% too narrow, by our tests."], "caution": "Some of these results are doubtful; see the notes after them.", "values": {"stable_charges": null, "transition_levels": null, "formation_energy_with_fermi_level_at_valence_band_top_eV": null, "formation_energy_with_fermi_level_in_mid_gap_eV": null}, "structure": {"cell": {"a": 2.903}, "sites": [["Ca", "1a", 0, 0, 0], ["O", "1b", 0.5, 0.5, 0.5]], "relaxed_in": "r²SCAN", "starting_structure": "a calculated one from the Materials Cloud three-dimensional crystals database, as copied in the data set Massive Atomic Diversity"}, "ground_state": {"method": "r²SCAN", "program": "our DFT code", "energy_above_hull_meV_per_atom": 477, "magnetic_order": "none"}, "notes_on_the_results": {"notes": ["The band edges are HSE06's, by our DFT code, 4.5 eV apart. Aligned by the mean electrostatic potential, HSE06's valence-band top lies 0.70 eV below r²SCAN's, and its conduction-band bottom 0.50 eV above r²SCAN's, whose gap is 3.28 eV with the supercell's settings. Unless it is said below, a deep level stays put while those edges move, so its depth changes by that edge's shift.", "The defect's levels aren't settled, since at a charge of 0 and −2 the whole cell rearranged. Started from the same rearrangement, the perfect supercell falls by 12.92 eV in PBEsol, so at the search's rough settings the crystal itself isn't stable.", "These further numbers aren't settled. States at a charge of 0 and −2 aren't counted, since the whole cell rearranged. If they are counted, then by r²SCAN's own states, at 0 and −2, the charge is −2 throughout the gap, and the uncounted state at a charge of 0 misses being stable by 2.25 eV. A carrier in a wide orbital is counted from its band edge there, and moves with it from r²SCAN to HSE06. The energy of so spread a hole depends on the cell. At its one k-point, the perfect crystal's highest filled level lies 0.13 eV below the valence-band top. A rearranged cell's energy may include the 12.92 eV that the perfect supercell gains too. The formation energy in mid-gap is then −11.98 eV, under the conditions of growth that favour the defect most.", "The remaining notes are on the crystal's structure and ground state.", "The crystal lies 477 meV per atom above another structure of this formula, a measured one (COD 9006712) in space group Fm-3m."], "on_the_method": {"known_error": "This sort of defect wasn't checked systematically, but donors' levels deeper than 0.1 eV were 0.4 eV from measured ones on average, and anion vacancies' 0.6 eV; formation energies were 0.5 eV off for Schottky and Frenkel pairs, nearly all in halides, and a like calculation of neutral oxygen vacancies was 0.8 eV off."}}, "run_times": {"this_property": ["Our DFT code, r²SCAN single point (2 atoms, 500 k-points): 4 s on 4 vCPUs (AMD EPYC).", "Our DFT code, HSE06 single point with band energies (2 atoms, 7×7×7 k-mesh, bands at 1 k-point): 6 s on 16 vCPUs (AMD EPYC).", "Our DFT code, r²SCAN single point with band energies (2 atoms, 686 k-points, bands at 4 k-points): 3 s on 4 vCPUs (AMD EPYC).", "Our DFT code, r²SCAN DFPT Γ-point phonons, permittivity and Born charges with their ground state (2 atoms, 500 k-points, further k-points of its own for the field's response): 9 s on 4 vCPUs (AMD EPYC).", "pydefect, finite-size charge corrections, 5 runs: 2 s each on 4 vCPUs (Intel Xeon), summing to 10 s.", "Its runs, timed or not, include those on the perfect crystal, and any on an element, but not those behind its hull of competing phases."]}}